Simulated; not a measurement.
{"formula": "Ce6Si4S17", "space_group": "P-1", "property": "a calculation that gave no result", "of": "the band gap in the modified Becke–Johnson potential, a semilocal stand-in for a hybrid", "method": {"name": "the mBJ potential, starting from the crystal as relaxed in r²SCAN", "program": "VASP 6.6.1", "in_general": "Tran and Blaha's potential (2009) is made for gaps. It is self-consistent on the ground state's structure and magnetic order, without spin–orbit coupling. In our tests against measured gaps, it erred by 0.2 eV without bias for 29 common s–p semiconductors, where r²SCAN was 0.55 too low. mBJ averaged 0.7 too low for wide-gap insulators, 0.4 for empty d shells and 1.3 for copper(I). Open d shells can be far off. VASP gives the potential and its levels, and our own scripts find the band edges."}, "notes": ["Its times may leave out other runs that it had begun."], "structure": {"cell": {"a": 9.004, "b": 10.058, "c": 14.372, "alpha": 82.14, "beta": 86.82, "gamma": 89.3}, "sites": [["Ce", "2i", 0.0209, 0.2692, 0.4591], ["Ce", "2i", 0.0826, 0.5804, 0.1668], ["Ce", "2i", 0.1057, 0.8827, 0.8176], ["Ce", "2i", 0.3311, 0.9124, 0.342], ["Ce", "2i", 0.3686, 0.5671, 0.6759], ["Ce", "2i", 0.4472, 0.2376, 0.0009], ["Si", "2i", 0.231, 0.9384, 0.0985], ["Si", "2i", 0.2488, -0.0021, 0.5842], ["Si", "2i", 0.2513, 0.5589, 0.9241], ["Si", "2i", 0.2741, 0.5586, 0.3938], ["S", "2i", 0.0101, 0.8737, 0.1141], ["S", "2i", 0.0152, 0.9934, 0.6232], ["S", "2i", 0.0424, 0.6474, 0.9524], ["S", "2i", 0.0696, 0.6445, 0.7219], ["S", "2i", 0.1063, 0.7003, 0.3456], ["S", "2i", 0.1861, 0.4819, 0.5314], ["S", "2i", 0.2482, 0.1133, 0.1667], ["S", "2i", 0.2568, 0.3858, 0.8521], ["S", "2i", 0.2945, 0.8072, 0.5408], ["S", "2i", 0.2983, 0.4112, 0.3039], ["S", "2i", 0.3084, 0.1316, 0.4632], ["S", "2i", 0.3212, 0.9814, 0.9572], ["S", "2i", 0.3395, 0.4999, 0.0569], ["S", "2i", 0.3557, 0.0256, 0.7061], ["S", "2i", 0.3666, 0.7839, 0.1657], ["S", "2i", 0.3833, 0.7097, 0.8402], ["S", "2i", 0.4809, 0.6539, 0.3943]], "relaxed_in": "r²SCAN", "starting_structure": "a measured one from the Crystallography Open Database"}, "notes_on_the_results": {"notes": ["It was stopped before it finished."]}, "run_times": {"this_calculation": ["VASP, mBJ ground state and band-edge search, including its r²SCAN start, unfinished (54 atoms, 18 k-points, spin-polarised): 8.0 h on 60 vCPUs (AMD EPYC)."]}}